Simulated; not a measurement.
{"material": "amorphous Sn₅₈In₄₂ oxide", "family": "amorphous oxide semiconductors", "design": {"base": "In", "second": "Sn", "second_percent": 58, "third": null, "third_percent": 0, "fourth": null, "fourth_percent": 0}, "nominal_atomic_percent": {"In": 15.05, "O": 64.16, "Sn": 20.79}, "method": "One cell of this glass, which learned potentials quenched from the melt and DFT then relaxed. One cell's values scatter about the glass's. Springs kept the hot anions from pairing. So fast a quench leaves more disorder than a real glass has, and the composition may really crystallise or unmix. VASP then calculated the cells in r²SCAN+rVV10 at one k-point, without spin. A cell counts as relaxed if no force is over 0.15 eV/Å. A learned potential proposes how the ions follow a strain or a field, and directions in which it slides are pinned. That can leave one cell's modulus a fifth too high. The moduli are Voigt's averages, an upper bound. Neighbours are counted within 1.32 times the cation's usual distance to its three nearest anions, and their means are over the cations. The mean bond length averages each kind of bond's median. The formation energy is from the elements' crystals and molecules, whose runs had their own cutoff and k-meshes, with no correction. The electrons' responses are plain r²SCAN's. ε∞ is from our DFT code, by perturbation theory on a 3×3×3 mesh, with the cells as VASP had relaxed them. The ions' part of κ is VASP's, with Born charges from a finite field at one k-point. The spectrum is VASP's, of independent electrons on a 3×3×3 mesh, with the empty bands raised by HSE06's shift. Tauc's line is fitted where α is 30,000 to 200,000 per cm, and no gap is given where it ends well below the cells' lowest transitions. The index is at 633 nm, from our DFT code's ε∞, with that spectrum's dispersion.", "check_against_measurements": {"summary": "Against measurements on dense films and bulk glasses of oxides and oxynitrides, this method's mean error, and its root-mean-square error in a change, were: density 1% low and 5% (45 cases); Young's modulus 18% low and 21% (29 cases); index 1% high and 3% (34 cases); dielectric constant κ 3% low and 37% (76 cases); Tauc gap 13% low and 23% (31 cases, and 1 with no value). Over amorphous materials of all sorts, they were 1% high and 2% for 50 bond lengths, and 1% high and 13% for 53 coordination numbers. No formation energy or thermal conductivity was compared. Those cases had ε∞ from VASP's finite field at one k-point, so the index and κ with our DFT code's ε∞ haven't been compared with measurements.", "properties": {"density": {"bar": "met", "least_change_taken_as_resolved": "12%"}, "Young's modulus": {"bar": "missed, with an error in a change of 21% (23% among films), against a bar of 11% and 64% for predicting no change", "least_change_taken_as_resolved": "26%"}, "refractive index": {"bar": "missed, with an error in a change of 4.1% among films, against a bar of 3.5% and 19% for predicting no change", "least_change_taken_as_resolved": "7%"}, "dielectric constant κ": {"bar": "missed, with an error in a change of 37% (45% among films), against a bar of 15% and 90% for predicting no change", "least_change_taken_as_resolved": "57%"}, "mean bond length": {"bar": "missed, with an error in a change of 2.7% among films, against a bar of 2% and 22% for predicting no change", "least_change_taken_as_resolved": "4%"}, "mean coordination number": {"bar": "missed, with an error in a change of 13% (15% among films), against a bar of 10% and 69% for predicting no change", "least_change_taken_as_resolved": "17%"}}}, "atoms_in_the_cell": {"In": 14, "O": 63, "Sn": 21}, "density_g_per_cm3": 6.547, "youngs_modulus_gpa": 109.142, "mean_coordination": 5.771, "mean_bond_length_angstrom": 2.103, "formation_energy_ev_per_atom": -1.747, "static_dielectric_constant": 14.546, "refractive_index": 2.141, "bulk_modulus_gpa": 97.315, "shear_modulus_gpa": 41.559, "electronic_dielectric_constant": 4.329, "hse06_gap_between_levels_at_gamma_ev": 1.783, "failures": [], "structure_from_the_learned_potential": {"cubic_cell_side_angstrom": 10.906, "positions_angstrom": {"In": [[10.439, 9.572, 5.937], [0.439, 7.654, 9.402], [2.798, 8.144, 7.118], [5.377, 7.658, 9.953], [10.237, 3.074, 6.87], [2.556, 4.942, 8.221], [3.839, 1.592, 0.854], [3.256, 7.838, 1.971], [10.841, 10.323, 0.703], [8.302, 7.84, 0.168], [6.691, 10.731, 0.637], [4.948, 10.714, 3.7], [4.82, 2.992, 6.038], [10.067, 2.229, 3.065]], "O": [[2.41, 10.158, 7.898], [5.854, 1.365, 1.784], [3.938, 1.783, 7.675], [3.998, 4.811, 6.781], [10.433, 1.127, 10.435], [8.21, 2.709, 6.258], [10.019, 9.238, 3.859], [2.987, 4.749, 3.958], [8.755, 10.088, 1.193], [10.123, 3.171, 8.981], [3.973, 8.766, 0.24], [7.301, 5.675, 7.057], [10.347, 6.245, 8.212], [6.841, 9.978, 5.011], [0.414, 0.729, 2.327], [4.867, 0.239, 10.238], [3.618, 3.492, 1.524], [7.543, 6.662, 9.396], [4.53, 8.913, 8.466], [9.373, 7.71, 6.005], [7.509, 6.418, 4.419], [2.964, 2.212, 5.243], [6.447, 0.292, 7.47], [6.368, 6.839, 0.797], [1.062, 9.081, 2.091], [6.013, 1.742, 4.558], [4.722, 7.64, 6.182], [4.215, 10.57, 5.748], [0.015, 2.362, 4.986], [8.412, 3.617, 3.678], [0.881, 3.617, 2.787], [0.702, 8.269, 7.049], [6.294, 4.447, 2.029], [2.009, 3.779, 9.798], [0.995, 1.684, 7.525], [10.875, 6.266, 4.06], [9.642, 4.907, 6.027], [2.36, 6.903, 8.819], [1.156, 4.481, 6.552], [9.076, 0.006, 6.875], [5.047, 5.542, 9.534], [4.752, 6.836, 3.336], [2.289, 6.777, 5.625], [7.589, 3.969, 10.285], [3.345, 9.219, 3.505], [6.307, 9.642, 2.431], [1.294, 10.631, 5.257], [1.483, 6.619, 1.909], [8.606, 2.286, 1.448], [6.18, 3.157, 7.795], [3.328, 0.777, 2.701], [8.45, 0.776, 3.757], [9.386, 8.794, 9.046], [3.657, 5.959, 0.944], [8.415, 7.681, 2.361], [2.323, 0.895, 10.468], [5.05, 2.844, 10.402], [7.561, 0.984, 9.738], [1.226, 9.375, 10.228], [6.944, 9.232, 10.144], [7.21, 8.666, 7.5], [5.761, 4.48, 4.899], [10.296, 7.508, 0.499]], "Sn": [[6.631, 6.45, 2.72], [8.033, 10.19, 8.556], [7.625, 0.916, 5.645], [2.28, 4.843, 2.028], [6.967, 2.651, 2.774], [8.856, 2.46, 10.379], [10.646, 7.517, 2.58], [5.586, 9.362, 6.621], [5.018, 4.6, 0.467], [6.752, 4.828, 8.735], [8.194, 9.656, 3.183], [0.174, 6.42, 6.059], [5.533, 1.619, 8.883], [2.562, 0.718, 6.568], [8.591, 7.166, 7.729], [4.166, 6.01, 5.114], [3.116, 9.988, 9.774], [7.804, 4.676, 5.318], [1.024, 2.116, 9.462], [1.577, 3.571, 4.752], [1.785, 10.527, 3.31]]}}, "structure_relaxed_by_dft": {"cubic_cell_side_angstrom": 10.902, "positions_angstrom": {"In": [[10.442, 9.563, 5.941], [0.44, 7.638, 9.411], [2.804, 8.146, 7.128], [5.347, 7.655, 9.958], [10.236, 3.077, 6.868], [2.594, 4.933, 8.251], [3.832, 1.608, 0.848], [3.264, 7.826, 1.975], [10.838, 10.33, 0.699], [8.304, 7.834, 0.16], [6.672, 10.716, 0.631], [4.936, 10.708, 3.702], [4.817, 2.988, 6.023], [10.071, 2.241, 3.061]], "O": [[2.408, 10.168, 7.896], [5.859, 1.378, 1.756], [3.922, 1.794, 7.672], [4.013, 4.807, 6.783], [10.409, 1.128, 10.43], [8.215, 2.702, 6.249], [10.023, 9.226, 3.859], [2.983, 4.764, 3.944], [8.752, 10.075, 1.188], [10.095, 3.186, 8.986], [3.963, 8.78, 0.249], [7.294, 5.676, 7.043], [10.347, 6.235, 8.212], [6.853, 9.962, 5.014], [0.413, 0.735, 2.327], [4.856, 0.241, 10.224], [3.677, 3.493, 1.574], [7.564, 6.633, 9.401], [4.528, 8.908, 8.457], [9.377, 7.708, 6.011], [7.511, 6.422, 4.419], [2.954, 2.219, 5.23], [6.442, 0.287, 7.466], [6.355, 6.821, 0.787], [1.058, 9.074, 2.086], [6.012, 1.728, 4.548], [4.729, 7.641, 6.163], [4.216, 10.576, 5.753], [0.019, 2.373, 4.98], [8.42, 3.623, 3.676], [0.881, 3.62, 2.758], [0.71, 8.273, 7.064], [6.321, 4.448, 2.03], [1.986, 3.788, 9.843], [0.987, 1.69, 7.536], [10.888, 6.273, 4.072], [9.639, 4.907, 6.031], [2.367, 6.898, 8.829], [1.169, 4.478, 6.565], [9.075, 0.002, 6.883], [5.031, 5.542, 9.507], [4.753, 6.834, 3.33], [2.292, 6.773, 5.636], [7.522, 3.939, 10.284], [3.341, 9.212, 3.512], [6.304, 9.645, 2.434], [1.291, 10.633, 5.254], [1.495, 6.605, 1.92], [8.607, 2.307, 1.448], [6.187, 3.149, 7.778], [3.322, 0.768, 2.682], [8.456, 0.776, 3.756], [9.389, 8.798, 9.065], [3.667, 5.956, 0.911], [8.409, 7.675, 2.356], [2.305, 0.903, 10.472], [4.977, 2.864, 10.353], [7.553, 0.987, 9.736], [1.221, 9.368, 10.226], [6.928, 9.218, 10.136], [7.214, 8.659, 7.503], [5.762, 4.47, 4.88], [10.294, 7.445, 0.497]], "Sn": [[6.632, 6.451, 2.719], [8.027, 10.184, 8.559], [7.627, 0.91, 5.648], [2.298, 4.828, 1.999], [6.965, 2.647, 2.781], [8.836, 2.467, 10.381], [10.654, 7.505, 2.575], [5.588, 9.359, 6.617], [5.053, 4.604, 0.464], [6.738, 4.829, 8.717], [8.197, 9.653, 3.184], [0.185, 6.41, 6.073], [5.521, 1.622, 8.871], [2.554, 0.728, 6.563], [8.589, 7.156, 7.727], [4.166, 6.007, 5.111], [3.105, 9.994, 9.773], [7.803, 4.676, 5.312], [1.005, 2.123, 9.471], [1.573, 3.592, 4.743], [1.78, 10.522, 3.306]]}}, "run_times": ["melt and quench on the learned potential PET-MAD-S 1.6, 2 runs (98 atoms): 6,487 to 17,999 s each on 4 vCPUs (AMD EPYC).", "melt and quench on the learned potential PET-MAD-S 1.6, 2 runs (103 atoms): 4,149 to 4,386 s each on 16 vCPUs (AMD EPYC, Intel Xeon).", "r²SCAN response to a field in our DFT code, 4 runs (98 to 103 atoms): 29 to 40 s each on one H100."]}